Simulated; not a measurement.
{"formula": "ScTiGa2", "space_group": "P4/mmm", "property": "optical response and colour of a metal", "method": {"name": "r²SCAN", "program": "dft", "known_error": "In our tests on 21 metals, its reflectance near 633 nm missed the measured one by 4 percentage points in the median, but by 19 to 28 in copper, TiN and AuAl₂, and in an earlier test by 38 in VN."}, "notes": ["The spectrum is that of independent particles, without local fields or spin–orbit coupling. The free electrons' damping isn't calculated, but taken as 0.1 eV. The transitions between bands are smeared by 0.1 eV, and their lifetimes, which would smooth peaks and dips, are left out.", "A reflectance is a flat surface's at normal incidence, and the colour is that of its mirror reflection in daylight. They and ε are means over polarisations. The film is free-standing and has that mean ε, and the sunlight is AM1.5G. The sphere is far smaller than the wavelength, and a value for a range is a mean over photon energy.", "These are the figures of the magnetic order that is given, and can change much with that order. The plasma energy and colour can be far off if the moments are false.", "The lowest plasmon is taken as the first energy at which ε₁ rises through zero with an ε₂ under 2, or under 5 if that zero is sharp. The strongest peak of energy loss can lie far higher. Over 8 eV ε₁ often grazes zero, so the plasmon can be many eV wide, and another zero could have counted. Its energy hasn't been tested against measurement.", "The remaining notes are on the crystal's structure and ground state.", "r²SCAN can give a metal moments that are too large, or that the real one lacks, and can choose the wrong order."], "caution": "The crystal's structure or ground state is in some doubt; see the notes after the results.", "structure": {"cell": {"a": 2.909, "c": 7.977}, "sites": [["Sc", "1a", 0, 0, 0], ["Ti", "1b", 0, 0, 0.5], ["Ga", "2h", 0.5, 0.5, 0.2618]], "relaxed_in": "r²SCAN", "starting_structure": "a calculated one from the Alexandria database"}, "values": {"unscreened_plasma_energy_of_free_electrons_eV": 4.34, "least_unscreened_plasma_energy_over_polarisations_eV": 3.85, "polarisation_of_plasmon_and_onset": "across c", "lowest_plasmon_eV": 14.74, "interband_onset_eV": null, "reflectance_percent": {"450 nm": 47, "550 nm": 49, "633 nm": 50, "650 nm": 50}, "permittivity_at_633_nm": {"ε1": 4.4, "ε2": 19}, "interband_ε2": {"0.5 eV": 30, "0.75 eV": 29, "1 eV": 21, "1.25 eV": 18, "1.5 eV": 15, "2 eV": 19, "3 eV": 14, "5 eV": 12}, "colour_CIELAB": {"L*": 76, "a*": 0, "b*": 2, "C*": 2}, "sunlight_absorbed_by_an_opaque_piece_percent": 47, "daylight_through_a_10_nm_film_percent": 25, "width_of_hyperbolic_range_eV": 0.0, "absorption_of_a_small_sphere_in_water_um2_per_um3": {"400 to 700 nm": 14, "700 to 1350 nm": 6.6}, "mean_interband_ε2_from_800_to_2500_nm": 23}, "ground_state": {"method": "r²SCAN", "program": "dft", "energy_above_hull_meV_per_atom": 55, "magnetic_order": "antiferromagnetic", "kind_of_order_is_decided_in_this_method": false}, "notes_on_the_results": {"notes": ["The free electrons' plasma energy is 4.34 eV (4.6 across c and 3.9 along c). The plasmon is given for light polarised across c, where the crystal conducts best. That polarisation's ε₁ first rises through zero at 1.39 eV, but with an ε₂ of 17 that is too damped to count as a plasmon. The lowest zero that is sharp, or has little loss, is the plasmon at 14.74 eV.", "Up to 8 eV, the mean ε₂ of the transitions between bands has local peaks of 20 at 1.8 eV and 14 at 5.3 eV. For light polarised across c, the ε₂ of the transitions between bands is already over 1 at 0.3 eV, the lowest energy that is looked at, so no onset is given. A clear window, in which it stays under 1 just above the plasmon, is looked for only where the plasmon lies under 5 eV.", "The absorption of a small sphere of it in water has no strong, clear peak between 0.5 and 5 eV, but rises to 40 μm² per μm³ by 5 eV. The sphere's plasmon needs ε₁ near −3.5 and a small ε₂.", "From 5.10 eV to 6.01 eV, ε₁ is negative for one polarisation and positive for another, and that is the widest of several such stretches. But to count as hyperbolic it has to be larger in size than ε₂ in both, and no such range is 0.05 eV wide. Within that stretch it comes nearest at 5.44 eV, where ε is −5.4 + 14i across c and 3.2 + 9.2i along c.", "The remaining notes are on the crystal's structure and ground state.", "The magnetic order is undecided, since the lowest states are too close to rank with confidence."]}, "run_times": {"this_property": ["r²SCAN single point with independent-particle optics (8 atoms, 1,536 k-points, 768-point k-mesh for the optics, 112 bands, k·p interpolation between the k-points, spin-polarised): 1.9 min on 16 vCPUs (Intel Xeon)."]}}